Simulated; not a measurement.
{"formula": "TlYBi2O6", "space_group": "R3", "property": "spin–orbit splittings at the band edges", "method": {"name": "r²SCAN with spin–orbit coupling", "program": "dft", "known_error": "In our tests on 11 semiconductors with no atom heavier than tellurium, r²SCAN's split-off energies were typically 5% under the measured ones (in Carrier and Wei, arXiv:cond-mat/0403409), while its gaps are usually too narrow, and its spin splittings have had only one test against measurement (Sakano et al., arXiv:1205.3005)."}, "notes": ["The bands, and so the gap, were made self-consistent with spin–orbit coupling, with no atom moved.", "The ground state's gap with the coupling is from another run, whose band edges were sought in another way.", "Coordinates of k are in the reciprocal axes of the conventional cell.", "The remaining notes are on the crystal's structure and ground state.", "The gap in r²SCAN is typically 20 to 30% too narrow, by our tests."], "values": {"r²SCAN_gap_without_the_coupling_eV": 2.8, "r²SCAN_gap_with_the_coupling_eV": 2.67, "valence_top_at": "zone-boundary point k = (0, 0, 1.5)", "conduction_bottom_at": "near k = (0.46, −0.38, 0.9)", "valence_spin_splitting_meV": 0, "valence_spin_splitting_coefficient_α_eV_Å": "under 0.05", "conduction_spin_splitting_meV": 130, "conduction_spin_splitting_coefficient_α_eV_Å": 0.56}, "structure": {"cell": {"a": 6.032, "c": 14.956}, "sites": [["Tl", "3a", 0, 0, 0], ["Y", "3a", 0, 0, 0.4964], ["Bi", "3a", 0, 0, 0.2796], ["Bi", "3a", 0, 0, 0.7843], ["O", "9b", 0.0817, 0.7067, 0.5502], ["O", "9b", 0.0872, 0.3786, 0.0504]], "relaxed_in": "r²SCAN", "starting_structure": "a calculated one from the Alexandria database"}, "ground_state": {"method": "r²SCAN", "program": "dft", "energy_above_hull_meV_per_atom": 62, "magnetic_order": "none"}, "notes_on_the_results": {"notes": ["Without the coupling, neither edge is a threefold level that lies clear of the other bands, so no split-off energy is given.", "Spins at the valence edge: the band's two branches lie within 1 meV of each other. Near the zone-boundary point k = (0, 0, 1.5) they have no splitting that is linear in k, or one with a coefficient under 0.05 eV Å. The fit gives about 0.020, which is too small to be resolved here.", "Spins at the conduction edge: the band's two branches lie 128 meV apart. The edge lies 0.140 Å⁻¹ from the zone-boundary point k = (0, 0.5, 1), where time reversal makes them meet, and 36 meV lower than the band there. Near that point they part by 2αk, with a linear coefficient α of 0.56 eV Å roughly along [2 1 0], 0.20 roughly along [0 3 1], and next to nothing at right angles to both. The spins mix Rashba's pattern with a radial one. Their component along any one axis makes up at most 88% of their squared length, with each direction of k weighted by its splitting squared. The points that are equivalent to it, or nearly, have other axes, and over them all the share is 70%. Rashba's pattern makes up 68% of the spins' squared length, with the same weights."]}, "run_times": {"this_property": ["r²SCAN+SOC single point with band energies (10 atoms, 4×4×4 k-mesh, with a search for the band edges over many further k-points): 24 s on 16 vCPUs (Intel Xeon)."]}}